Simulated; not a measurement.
{"formula": "TlCeCoF6", "space_group": "P-31c", "property": "magnetic ground state among collinear orders", "method": {"name": "r²SCAN+U (U = 1 eV on Ce and 2.3 eV on Co)", "program": "dft", "known_error": "On oxides and halides with a U in our tests, it told rightly whether a magnet has a net moment or is an antiferromagnet in 158 of 184, missed measured ordered moments by 0.3 μB on average, and gave an order to 10 of 11 that really have none."}, "notes": ["The moments are spins alone, and a site's is that within a sphere whose radius is about 0.4 of its atom's shortest bond.", "The values with spin–orbit coupling rest on a further run, with no atom moved and the spins started along c. All the others leave it out. A small change in Ce's spin doesn't show that the coupling matters little.", "In our tests on five chlorides and bromides, the gap in r²SCAN with a U was up to 1.5 eV too narrow. We have tested no fluoride, whose gap may be several eV too narrow."], "caution": "Some of these results are doubtful; see the notes after them.", "values": {"magnetic_order": "ferromagnetic", "kind_of_order_is_decided_in_this_method": false, "net_moment_μB_per_formula_unit": 4.0, "magnetisation_T": 0.27, "site_moments_μB": {"Ce": 0.94, "Co": 2.65}, "with_spin_orbit": {"sizes_of_spin_moments_μB": {"Ce": 0.93, "Co": 2.65}, "net_spin_moment_μB_per_formula_unit": 3.99}, "without_it_on_the_same_k_points": {"sizes_of_spin_moments_μB": {"Ce": 0.94, "Co": 2.65}, "net_spin_moment_μB_per_formula_unit": 4.0}, "list_of_orders": [{"order": "spins opposed in none of the Co–Co pairs at 5.94 Å and all at 6.58 Å", "energy_meV_per_magnetic_atom": 0.0}, {"order": "spins opposed in none of the Co–Co pairs at 5.94 Å and half at 6.58 Å", "energy_meV_per_magnetic_atom": 0.0}, {"order": "parallel spins", "energy_meV_per_magnetic_atom": 0}, {"order": "spins opposed in 2/3 of the Co–Co pairs at 5.94 Å and 1/3 at 6.58 Å", "energy_meV_per_magnetic_atom": 0.1}, {"order": "Ce opposed to Co", "energy_meV_per_magnetic_atom": 0.3}]}, "structure": {"cell": {"a": 5.938, "c": 11.232}, "sites": [["Tl", "2b", 0, 0, 0], ["Ce", "2c", "1/3", "2/3", 0.25], ["Co", "2d", "2/3", "1/3", 0.25], ["F", "12i", 0.0322, 0.3875, 0.6506]], "relaxed_in": "r²SCAN+U (U = 1 eV on Ce and 2.3 eV on Co)", "starting_structure": "a calculated one from the Alexandria database"}, "ground_state": {"method": "r²SCAN+U", "program": "dft", "energy_above_hull_meV_per_atom": 138}, "notes_on_the_results": {"notes": ["By their coarse meshes of k-points, the list's energies can be several meV off.", "The lowest orders that were compared lie within 1 meV per magnetic atom of each other, so in this method the crystal would order only below about 10 K, if at all, unless other pairs of spins couple more strongly.", "The magnetic order is undecided, since the lowest states are too close to rank with confidence. One of them has opposed spins and no net moment, and the values are for another.", "This is the lowest state found from 15 collinear starts. The list's distances and energies, per Ce or Co atom, are from rougher runs with fewer k-points, on the structure relaxed from parallel spins. With the full k-points, and relaxed only where that promised a gain, the best other state lies within 0.1 meV per Ce or Co atom of it. In the rougher runs, an opposed order at +0.3 meV per Ce or Co atom has a gap in r²SCAN+U that is 0.06 eV narrower than parallel spins'. The list leaves out further states, from +0.1 up.", "The electrons with a U may settle in several states, and this is the lowest that a search found in this cell. The moment on Ce is the spin alone, without the orbital moment, which opposes the spin and is usually larger. A run that starts from free atoms' orbitals, with high parallel spins, ends instead in a metal. That lies 72 meV per atom above the lowest state that a search of the orbitals finds, with both on a starting guess that a learned potential had relaxed and DFT hadn't."]}}